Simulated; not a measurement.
{"formula": "YSeI", "space_group": "Pmmn", "property": "Bader charges", "method": {"name": "r²SCAN+rVV10, with Bader's analysis of the density", "program": "our DFT code", "known_error": "In our tests on over 100 crystals, our DFT code's and VASP's mean charges of an element differed by 0.01 e in the median, and by about 0.3 e at most, in perchlorates, where our DFT code's match a calculation with all the electrons."}, "notes": ["A Bader charge is not an oxidation state: in a salt it's usually smaller, and in an alloy it also counts how the atoms share the space.", "Our own script averages the atoms' charges, and gives any maximum of the density on a bond between two like atoms of a non-metal or metalloid to those atoms.", "The values leave out spin–orbit coupling.", "The remaining notes are on the crystal's structure and ground state.", "The gap in r²SCAN+rVV10 is typically 20 to 30% too narrow, by our tests.", "With spin–orbit coupling a gap in r²SCAN+rVV10 is usually too narrow, so it needn't be nearer the real one than the gap without."], "values": {"mean_charges_e": {"Y": 1.97, "Se": -1.31, "I": -0.66}, "mean_basin_volumes_Å3": {"Y": 15.4, "Se": 37.8, "I": 51.6}}, "structure": {"origin_choice": 2, "cell": {"a": 4.224, "b": 5.634, "c": 8.855}, "sites": [["Y", "2a", 0.25, 0.25, 0.1267], ["Se", "2b", 0.25, 0.75, 0.0911], ["I", "2b", 0.25, 0.75, 0.628]], "relaxed_in": "r²SCAN+rVV10", "starting_structure": "a calculated one, made by putting other elements into a structure from the Materials Project or the Crystallography Open Database and relaxing it with the learned potential PET-OMat"}, "ground_state": {"method": "r²SCAN+rVV10", "program": "our DFT code", "energy_above_hull_meV_per_atom": 0, "magnetic_order": "none"}, "run_times": {"this_property": ["Our DFT code, r²SCAN+rVV10 single point with Bader charges (6 atoms, 180 k-points): 24 s on 4 vCPUs (Intel Xeon)."]}}